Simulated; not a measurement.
{"formula": "La4AgN2", "space_group": "Cmcm", "property": "plasma frequency and Fermi velocity", "method": {"name": "r²SCAN", "program": "The DFT code and BoltzTraP2 26.3.1", "known_error": "In our tests on 28 metals, its plasma frequencies missed the measured ones by 13% in the median and were mostly too high, most of all in the magnets Fe and FeSn, at 1.7 and 2.6 times the measured."}, "notes": ["BoltzTraP2 interpolated the bands from 134 irreducible k-points. The sums over the Fermi surface are at 300 K, without spin–orbit coupling. The plasma frequency is Drude's, unscreened. All electrons are taken to have one mean free path λ, which isn't calculated. Correlations that make electrons heavier are left out.", "These are the figures of the magnetic order that is given, and can change much with that order.", "The remaining notes are on the crystal's structure and ground state.", "r²SCAN can give a metal moments that are too large, or that the real one lacks, and can choose the wrong order."], "caution": "The crystal's structure or ground state is in some doubt; see the notes after the results.", "values": {"plasma_frequency_eV": 2.19, "rms_fermi_velocity_1e5_m_per_s": 2.66, "resistivity_times_mean_free_path_1e-16_ohm_m2": 29.2, "lowest_plasma_frequency_eV": 1.83, "highest_plasma_frequency_eV": 2.44, "resistivity_times_mean_free_path_along_best_axis_1e-16_ohm_m2": 22.6, "resistivity_times_mean_free_path_along_worst_axis_1e-16_ohm_m2": 42.4, "spin_polarisation_of_current_percent": 8}, "structure": {"cell": {"a": 3.762, "b": 12.811, "c": 14.029}, "sites": [["La", "4a", 0, 0, 0], ["La", "4c", 0, 0.4267, 0.25], ["La", "8f", 0, 0.2592, 0.6058], ["Ag", "4c", 0, 0.1127, 0.25], ["N", "8f", 0, 0.3592, 0.0482]], "relaxed_in": "r²SCAN", "starting_structure": "a calculated one from the Alexandria database"}, "ground_state": {"method": "r²SCAN", "program": "dft", "energy_above_hull_meV_per_atom": 94, "magnetic_order": "ferromagnetic", "kind_of_order_is_decided_in_this_method": false}, "notes_on_the_results": {"notes": ["The plasma frequency is 2.44 eV along a, 2.26 along b and 1.83 along c, with a root mean square of 2.19.", "The resistivity times λ is 22.6 × 10⁻¹⁶ Ω m² along a, 28.6 along b and 42.4 along c, with a harmonic mean of 29.2.", "The mean plasma frequency is 1.61 eV for the majority spin and 1.48 eV for the minority spin, which add in squares. In these sums the two spins have 0.38 and 0.24 states per eV and atom, with root-mean-square velocities of 2.50 and 2.90 × 10⁵ m/s. With one relaxation time, the current's spin polarisation is 8%, in favour of the majority spin.", "The remaining notes are on the crystal's structure and ground state.", "The magnetic order is undecided, since a rougher run with opposed spins, which are slight within the atomic spheres, ended near or below parallel spins and wasn't followed up."]}, "run_times": {"this_property": ["r²SCAN single point with band energies, 3 runs (14 atoms, 320 k-points, spin-polarised): from 72 s (bands at 54 k-points) to 3.3 min (bands at 320 k-points) on 16 vCPUs (Intel Xeon), summing to 7.1 min.", "BoltzTraP2, band interpolation and Boltzmann transport, 2 runs (14 atoms): 3 s (19 bands, 134 irreducible k-points) and 4 s (18 bands, 54 irreducible k-points) on 4 vCPUs (Intel Xeon).", "Together these used 1.9 vCPU-hours."]}}